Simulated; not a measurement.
{"formula": "Tl2V8O21", "space_group": "C2/m", "property": "spin–orbit splittings at the band edges", "method": {"name": "r²SCAN with spin–orbit coupling", "program": "dft", "known_error": "In our tests on 11 semiconductors with no atom heavier than tellurium, r²SCAN's split-off energies were typically 5% under the measured ones (in Carrier and Wei, arXiv:cond-mat/0403409), while its gaps are usually too narrow, and its spin splittings have had only one test against measurement (Sakano et al., arXiv:1205.3005)."}, "notes": ["The bands, and so the gap, were made self-consistent with spin–orbit coupling, with no atom moved.", "The crystal has an inversion, which with time reversal keeps every level twofold, so no band's spins are split.", "Coordinates of k are in the reciprocal axes of the conventional cell.", "The remaining notes are on the crystal's structure and ground state.", "The gap in r²SCAN is typically 20 to 30% too narrow, by our tests."], "structure": {"cell": {"a": 15.276, "b": 3.547, "c": 14.994, "beta": 90.26}, "sites": [["Tl", "4i", 0.4738, 0, 0.6869], ["V", "4i", 0.0912, 0, 0.927], ["V", "4i", 0.1702, 0, 0.5246], ["V", "4i", 0.1915, 0, 0.732], ["V", "4i", 0.3114, 0, 0.9273], ["O", "2a", 0, 0, 0], ["O", "4i", 0.0485, 0, 0.8291], ["O", "4i", 0.0951, 0, 0.45], ["O", "4i", 0.1173, 0, 0.6267], ["O", "4i", 0.1941, 0, 0.034], ["O", "4i", 0.2153, 0, 0.8601], ["O", "4i", 0.2858, 0, 0.6882], ["O", "4i", 0.2894, 0, 0.4701], ["O", "4i", 0.3358, 0, 0.2577], ["O", "4i", 0.3816, 0, 0.0472], ["O", "4i", 0.388, 0, 0.8568]], "relaxed_in": "r²SCAN", "starting_structure": "a calculated one from the Materials Project"}, "values": {"r²SCAN_gap_without_the_coupling_eV": 1.35, "r²SCAN_gap_with_the_coupling_eV": 1.34, "valence_top_at": "near k = (0.06, 0.48, 0)", "conduction_bottom_at": "zone-boundary point k = (1, 0, −0.5)", "valence_spin_splitting_meV": 0, "valence_spin_splitting_coefficient_α_eV_Å": 0, "conduction_spin_splitting_meV": 0, "conduction_spin_splitting_coefficient_α_eV_Å": 0}, "ground_state": {"method": "r²SCAN", "program": "dft", "energy_above_hull_meV_per_atom": 9, "magnetic_order": "none"}, "notes_on_the_results": {"notes": ["Without the coupling, neither edge is a threefold level that lies clear of the other bands, so no split-off energy is given."]}, "run_times": {"this_property": ["r²SCAN+SOC single point with band energies (31 atoms, 40 k-points, with a search for the band edges over many further k-points): 37 s on 16 vCPUs (AMD EPYC)."]}}